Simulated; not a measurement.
{"formula": "Li2BrCl", "space_group": "P3m1", "property": "Bader charges", "method": {"name": "r²SCAN, with Bader's analysis of the density", "program": "our DFT code", "known_error": "In our tests on over 100 crystals, our DFT code's and VASP's mean charges of an element differed by 0.01 e in the median, and by about 0.3 e at most, in perchlorates, where our DFT code's match a calculation with all the electrons."}, "notes": ["A Bader charge is not an oxidation state: in a salt it's usually smaller, and in an alloy it also counts how the atoms share the space.", "Our own script averages the atoms' charges, and gives any maximum of the density on a bond between two like atoms of a non-metal or metalloid to those atoms.", "The remaining notes are on the crystal's structure and ground state.", "The gap of a halide in r²SCAN is typically 25 to 35% too narrow, by our tests."], "values": {"mean_charges_e": {"Li": 0.9, "Br": -0.89, "Cl": -0.91}, "mean_basin_volumes_Å3": {"Li": 3.8, "Br": 43.7, "Cl": 39.0}}, "structure": {"cell": {"a": 4.028, "c": 6.461}, "sites": [["Li", "1a", 0, 0, 0], ["Li", "1b", "1/3", "2/3", 0.4668], ["Br", "1a", 0, 0, 0.6047], ["Cl", "1b", "1/3", "2/3", 0.1019]], "relaxed_in": "r²SCAN", "starting_structure": "a calculated one, made by putting other elements into a structure from the Materials Project or the Crystallography Open Database and relaxing it with the learned potential PET-OMat"}, "ground_state": {"method": "r²SCAN", "program": "our DFT code", "energy_above_hull_meV_per_atom": 8, "magnetic_order": "none"}, "run_times": {"this_property": ["Our DFT code, r²SCAN single point with Bader charges (4 atoms, 450 k-points): 6 s on 4 vCPUs (Intel Xeon)."]}}